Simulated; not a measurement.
{"formula": "SrMg3Cu2", "space_group": "P6/mmm", "property": "optical response and colour of a metal", "method": {"name": "r²SCAN", "program": "dft", "known_error": "In our tests on 21 metals, its reflectance near 633 nm missed the measured one by 4 percentage points in the median, but by 19 to 28 in copper, TiN and AuAl₂, and in an earlier test by 38 in VN."}, "notes": ["The spectrum is that of independent particles, without local fields or spin–orbit coupling. The free electrons' damping isn't calculated, but taken as 0.1 eV. The transitions between bands are smeared by 0.1 eV, and their lifetimes, which would smooth peaks and dips, are left out.", "A reflectance is a flat surface's at normal incidence, and the colour is that of its mirror reflection in daylight. They and ε are means over polarisations. The film is free-standing and has that mean ε, and the sunlight is AM1.5G. The sphere is far smaller than the wavelength, and a value for a range is a mean over photon energy.", "r²SCAN puts the filled d bands of Cu too high, so any transitions from them begin too low, in a true metal by some tenths of an eV.", "The lowest plasmon is taken as the first energy at which ε₁ rises through zero with an ε₂ under 2, or under 5 if that zero is sharp. The strongest peak of energy loss can lie far higher. Over 8 eV ε₁ often grazes zero, so the plasmon can be many eV wide, and another zero could have counted. Its energy hasn't been tested against measurement."], "structure": {"cell": {"a": 10.147, "c": 4.42}, "sites": [["Sr", "1a", 0, 0, 0], ["Sr", "2d", "1/3", "2/3", 0.5], ["Mg", "3f", 0.5, 0, 0], ["Mg", "6k", 0.2974, 0, 0.5], ["Cu", "6l", 0.1834, 0.3668, 0]], "relaxed_in": "r²SCAN", "starting_structure": "a calculated one from the Alexandria database"}, "values": {"unscreened_plasma_energy_of_free_electrons_eV": 4.95, "least_unscreened_plasma_energy_over_polarisations_eV": 4.07, "polarisation_of_plasmon_and_onset": "along c", "lowest_plasmon_eV": 10.48, "interband_onset_eV": null, "reflectance_percent": {"450 nm": 70, "550 nm": 79, "633 nm": 78, "650 nm": 79}, "permittivity_at_633_nm": {"ε1": -15, "ε2": 9.8}, "interband_ε2": {"0.5 eV": 114, "0.75 eV": 54, "1 eV": 32, "1.25 eV": 19, "1.5 eV": 13, "2 eV": 9.2, "3 eV": 4.4, "5 eV": 2.4}, "plasmonic_quality_−ε1/ε2_at_633_nm": 1.6, "colour_CIELAB": {"L*": 91, "a*": -3, "b*": 6, "C*": 6}, "sunlight_absorbed_by_an_opaque_piece_percent": 20, "daylight_through_a_10_nm_film_percent": 39, "width_of_hyperbolic_range_eV": 0.0, "absorption_of_a_small_sphere_in_water_um2_per_um3": {"400 to 700 nm": 27, "700 to 1350 nm": 2.7}, "mean_interband_ε2_from_800_to_2500_nm": 40}, "ground_state": {"method": "r²SCAN", "program": "dft", "energy_above_hull_meV_per_atom": 60, "magnetic_order": "none"}, "notes_on_the_results": {"notes": ["The free electrons' plasma energy is 4.95 eV (4.1 across c and 6.4 along c). The plasmon is given for light polarised along c, where the crystal conducts best. With the transitions between bands, the lowest plasmon lies at 10.48 eV, where that polarisation's ε₁ rises through zero and ε₂, with the free electrons' part, is 0.55.", "For light polarised along c, the ε₂ of the transitions between bands is already over 1 at 0.3 eV, the lowest energy that is looked at, so no onset is given. A clear window, in which it stays under 1 just above the plasmon, is looked for only where the plasmon lies under 5 eV.", "At 633 nm, depending on the polarisation, it reflects 75% across c and 84% along c, a contrast of 9 points.", "The absorption of a small sphere of it in water has no strong, clear peak between 0.5 and 5 eV, but rises to 176 μm² per μm³ by 5 eV. The sphere's plasmon needs ε₁ near −3.5 and a small ε₂."]}, "run_times": {"this_property": ["r²SCAN single point with independent-particle optics (18 atoms, 250 k-points, 247 bands, k·p interpolation between the k-points): 5.3 min on 4 vCPUs (Intel Xeon)."]}}